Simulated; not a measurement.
{"property": "binding energies and charge levels of a defect pair", "host": "rutile GeO₂", "formula": "GeO2", "space_group": "P4_2/mnm", "defect": "Al on a site of Ge next to As on a site of Ge", "symbol": "Al_Ge–As_Ge", "method": "The defects' values and the gaps are calculated by DFT, and not measured. The main ones are the hybrid HSE06's, with PBE0's and r²SCAN's beside them where those were obtained. The program is the DFT code, a plane-wave PAW code, at 420 eV, with one mean-value k-point in each supercell. In every functional the cell is held at r²SCAN's lattice, and the host's sites and the distances between them are r²SCAN's. At each charge r²SCAN relaxed many starts in the small cell (sites, bonds made or broken, spins and random moves), and the best of those in the main cell. HSE06 then relaxed the best few at the charges that might be stable, with further starts where a carrier might settle on one atom. PBE0, whose gap is wider, relaxed HSE06's lowest states again. Charged cells have Kumagai and Oba's correction (Phys. Rev. B 89, 195205), by our own code, with the static permittivity. Band edges are the perfect crystal's in the same functional, a hybrid's from a coarse mesh plus r²SCAN's change to a fine one, and they aren't shifted to the measured gap. As a check of the size, r²SCAN's lowest structures were relaxed again in the large cell. There is no spin–orbit coupling, dispersion term or vibrational energy. Each run's spin is collinear and fixed. Open shells with no net spin were tried only on dangling bonds in a covalent crystal, or where some moments had turned over by themselves. Holes on separate anions were mostly tried only with parallel spins, so their net spin is undecided.", "known_error": "Against 60 measured levels of pairs, most of them in Si and none a deep one in an oxide, this method's HSE06 missed by 0.09 eV on average and by at most 0.42, so close levels or spins may be in the wrong order, and 14 of the 60 came out metastable or at or beyond a band's edge. Against 18 measured binding energies HSE06 missed by 0.21 eV on average and by at most 0.74, nearly always binding too strongly. Other functionals' values weren't checked against measurements. Levels in wide-gap oxides and nitrides are probably less sure, since they move with the share of exact exchange. The large cell moved about 95% of r²SCAN's levels and bindings by 0.09 eV or less, though it tends to move a layered host's further. Searching 61 defects again, with three times the random moves, found a lower state in HSE06 for 5 of them, by 0.2 to 0.5 eV, and at 7 of 183 stable charges.", "definitions": "The two parts are nearest neighbours of their kinds of site, and an interstitial lies beside its partner or on an atom beside it. A binding energy is the separate parts' energy less the pair's, so it's positive where they attract. At a fixed charge the parts share it in the cheapest way that their counted states allow, which may leave a hole (h⁺) or an electron (e⁻) to the crystal. At a given Fermi level each has its own stable charge, and electrons come and go at that level. A neutral defect is the lowest of its neutral state and its charged ones with their carriers given to the crystal, at the band's edge or self-trapped. Each charge has the lowest sites, shape and spin that were found for it, so a level may join states on unlike sites. Levels are thermodynamic. Stable charges, structures and unlabelled values are HSE06's. A level at or just beyond an edge is of a localised state, and may lie inside the real gap, above all where HSE06's is too narrow. Another functional's values are for the same charges, from its own valence band, and may lie outside its own gap. They're left out where no such state was obtained in it, or its lowest isn't counted. A state isn't counted if a carrier has over 30% of its weight spread on the far half of the atoms, so shallow, hydrogen-like levels are missing, and such a donor or acceptor shows as charged across the gap. Nor is one in which the host breaks down at an extreme charge, by joining its anions with more holes than the parts bring or by further atoms leaving their sites, though most that have a milder charge's shape do count, as do most pairs with v_O at +2. Such states weren't searched in full. A state's energy is its cell's less the perfect cell's, with its electrons exchanged at the valence band's top and no reservoir for its atoms. Its nearest atoms are in Å from its middle. An atom's moment is the spin in its share of the cell, which can be a neighbour's dangling bond's. A small v is a vacancy.", "notes_with_values_in_HSE06_unless_they_name_another_method": [], "band_gap_eV": {"HSE06": 3.74, "PBE0": 4.47, "r2SCAN": 2.52}, "binding_energies": {"at_fixed_charge": [{"reaction": "Al_Ge(-1) + As_Ge(+1) → Al_Ge–As_Ge(0)", "binding_eV": {"HSE06": 0.45, "PBE0": 0.45, "r2SCAN": 0.45, "r2SCAN_in_the_large_cell": 0.44}}], "by_fermi_level_in_HSE06": [{"fermi_level": "the valence band's top", "reaction": "Al_Ge(0) + As_Ge(+1) + e⁻ → Al_Ge–As_Ge(0)", "binding_eV": {"HSE06": 0.21}}, {"fermi_level": "mid-gap", "reaction": "Al_Ge(-1) + As_Ge(+1) → Al_Ge–As_Ge(0)", "binding_eV": {"HSE06": 0.45}}, {"fermi_level": "the conduction band's bottom", "reaction": "Al_Ge(-1) + As_Ge(-1) → Al_Ge–As_Ge(0) + 2 e⁻", "binding_eV": {"HSE06": 0.2}}], "between_neutral_defects_in_HSE06": {"binding_eV": {"HSE06": 3.95}, "with_their_carriers_in_the_crystal": ["As_Ge(+1)"]}, "further_apart_in_r2SCAN": {"charge": 0, "about": "Some pairings beyond nearest neighbours, on the nearest pair's kinds of site, each relaxed once at its spin, with no search. A negative energy means that it's bound more strongly.", "pairings": [{"sites_apart_Å": 4.41, "energy_above_the_nearest_pair_eV": {"r2SCAN": 0.22}}]}}, "stable_charges_in_HSE06": [0], "charge_transition_levels": [], "levels_at_or_just_beyond_an_edge_in_HSE06": [{"transition": "(0/-2)", "above_valence_band_eV": {"HSE06": 3.98, "r2SCAN": 3.05}, "below_conduction_band_in_HSE06_eV": -0.24}], "parts_alone": {"Al_Ge": {"stable_charges_in_HSE06": [0, -1], "charge_transition_levels": [{"transition": "(0/-1)", "above_valence_band_eV": {"HSE06": 0.24, "PBE0": 0.63}, "below_conduction_band_in_HSE06_eV": 3.5}]}, "As_Ge": {"stable_charges_in_HSE06": [1, -1], "charge_transition_levels": [{"transition": "(+1/-1)", "above_valence_band_eV": {"HSE06": 3.61, "PBE0": 4.0, "r2SCAN": 2.68, "r2SCAN_in_the_large_cell": 2.64}, "below_conduction_band_in_HSE06_eV": 0.13}], "levels_of_metastable_charges_between": [{"transition": "(0/-1)", "above_valence_band_eV": {"HSE06": 3.42, "PBE0": 3.81, "r2SCAN": 2.59}, "below_conduction_band_in_HSE06_eV": 0.32}]}}, "states": [{"method": "HSE06", "charge": 2, "stable_for_fermi_levels_eV": null, "net_spin_μB": 2, "structure": "One Al lies on a 6-fold site of Ge, with 6 O at 1.85 to 1.96 Å. One As lies on a 6-fold site of Ge, with 6 O at 1.81 to 1.86 Å. Those two atoms are 2.78 Å apart. Its largest moments, in μB, are 0.79 on O and 0.79 on O.", "energy_eV": {"HSE06": 3195.268}, "of_which_Kumagai_Oba_correction_eV": 0.379}, {"method": "HSE06", "charge": 1, "stable_for_fermi_levels_eV": null, "net_spin_μB": 1, "structure": "One Al lies on a 6-fold site of Ge, with 6 O at 1.85 to 1.96 Å. One As lies on a 6-fold site of Ge, with 6 O at 1.80 to 1.86 Å. Those two atoms are 2.82 Å apart. Its largest moments, in μB, are 0.81 on O.", "energy_eV": {"HSE06": 3194.832}, "of_which_Kumagai_Oba_correction_eV": 0.072}, {"method": "HSE06", "charge": 0, "stable_for_fermi_levels_eV": [0.0, 3.74], "net_spin_μB": 0, "structure": "One Al lies on a 6-fold site of Ge, with 6 O at 1.87 to 1.92 Å. One As lies on a 6-fold site of Ge, with 6 O at 1.80 to 1.87 Å. Those two atoms are 2.86 Å apart.", "energy_eV": {"HSE06": 3194.818}, "of_which_Kumagai_Oba_correction_eV": 0, "nearest_atoms": ["Al 0.00 0.00 -1.43", "As 0.00 0.00 1.43", "O 0.84 0.84 0.08", "O -0.84 -0.84 0.08", "O -0.84 -0.84 2.84", "O 0.84 0.84 2.84", "O 1.32 -1.32 1.46", "O -1.32 1.32 1.46", "O -0.86 -0.86 -2.85", "O 0.86 0.86 -2.85", "O 1.36 -1.36 -1.41", "O -1.36 1.36 -1.41"], "next_state_found": {"method": "HSE06", "higher_by_eV": {"HSE06": 0.1}, "net_spin_μB": 0, "structure": "One Al lies on a 6-fold site of Ge, with 6 O at 1.87 to 1.93 Å. One As lies on a 6-fold site of Ge, with 6 O at 1.81 to 1.88 Å. Those two atoms are 3.41 Å apart."}}, {"method": "HSE06", "charge": -1, "stable_for_fermi_levels_eV": null, "net_spin_μB": 1, "structure": "One As lies on a 6-fold site of Ge, with 6 O at 1.86 to 2.00 Å. One Al lies on a 6-fold site of Ge, with 6 O at 1.87 to 1.93 Å. Those two atoms are 2.83 Å apart. Its largest moments, in μB, are 0.28 on As, 0.11 on O and 0.11 on O.", "energy_eV": {"HSE06": 3198.993}, "of_which_Kumagai_Oba_correction_eV": 0.171}, {"method": "HSE06", "charge": -2, "stable_for_fermi_levels_eV": null, "net_spin_μB": 0, "structure": "One Al lies on a 6-fold site of Ge, with 6 O at 1.89 to 1.93 Å. One As lies on a 6-fold site of Ge, with 6 O at 1.93 to 2.15 Å. Those two atoms are 3.38 Å apart.", "energy_eV": {"HSE06": 3202.781}, "of_which_Kumagai_Oba_correction_eV": 0.593}], "search": {"charges_tried": [-2, -1, 0, 1, 2], "r2SCAN_relaxations_in_the_small_cell": 229, "r2SCAN_relaxations_in_the_main_cell": 13, "HSE06_relaxations": 14}, "host_crystal": {"lattice": "relaxed in r²SCAN", "primitive_cell_Å": ["0.0000 0.0000 2.8698", "4.4105 0.0000 0.0000", "0.0000 4.4105 0.0000"], "atoms_Å": ["Ge 0.0000 0.0000 0.0000", "Ge 2.2052 2.2052 1.4349", "O 1.3496 1.3496 0.0000", "O 3.0609 3.0609 0.0000", "O 0.8556 3.5549 1.4349", "O 3.5549 0.8556 1.4349"], "static_permittivity_in_r2SCAN_xx_yy_zz": [14.1, 14.1, 10.4], "supercells": {"small": {"atoms": 84, "nearest_image_Å": 9.7}, "main": {"atoms": 144, "nearest_image_Å": 12.3, "matrix": [[3, 0, 2], [-3, 2, 0], [-3, 0, 2]], "k_point": [0.23, -0.23, 0.25]}, "large": {"atoms": 360, "nearest_image_Å": 16.4}}}, "run_times": ["search of many r²SCAN relaxations, four at a time, in the small cell, 8 runs (84 atoms): 508 to 1,550 s each on 16 vCPUs (AMD EPYC, Intel Xeon).", "r²SCAN relaxation, in the main cell, 15 runs: 38 to 158 s each on 8 vCPUs (AMD EPYC, Intel Xeon).", "HSE06 band edges, in the primitive cell (6 atoms): 9 s on 32 vCPUs (AMD EPYC).", "r²SCAN band edges, in the primitive cell, 2 runs (6 atoms): 5 to 11 s each on 32 vCPUs (AMD EPYC).", "HSE06 relaxation, in the main cell, 15 runs: 5 to 16 s each on one H100.", "r²SCAN relaxation, in the large cell, 2 runs: 5 to 7 s each on one H100.", "PBE0 relaxation, in the main cell, 3 runs: 5 to 10 s each on one H100.", "PBE0 band edges, in the primitive cell (6 atoms): 12 s on 32 vCPUs (AMD EPYC)."]}